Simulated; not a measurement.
{"formula": "Ba4GeP4", "space_group": "P-43n", "property": "relaxed structure and formation energy", "method": {"name": "r²SCAN+rVV10", "program": "dft", "known_error": "On compounds with a large volume per atom in our tests, it missed measured formation enthalpies by 0.06 eV per atom and volumes by 1.7% on average. Its competing phases and elements may have used any of our builds. Put on one zero, their energies agreed within 0.13 meV per atom in nine of ten, but about one magnetic run in fifty ended in another state."}, "notes": ["A learned potential took the relaxation's first steps, and DFT finished it. No distortion of lower symmetry was looked for, except any that an order of spins or orbitals brings, so the crystal may be unstable against one.", "The hull is built from a list of measured and predicted phases of these elements, in the same method. Most of those were relaxed by a learned potential and then loosely by DFT, which in a few left the potential's cell as it was.", "A label such as Ba1 counts that element's sites, in the structure's order.", "The formation energy is relative to bcc Ba, diamond Ge and black P (measured enthalpies usually start from red P or else from white P, which lies higher).", "Our list of phases has no other structure of this formula, so none was compared.", "The gap in r²SCAN+rVV10 is typically 20 to 30% too narrow, by our tests."], "structure": {"cell": {"a": 13.096}, "sites": [["Ba", "8e", 0.1451, 0.1451, 0.1451], ["Ba", "24i", 0.0949, 0.3549, 0.8675], ["Ge", "2a", 0, 0, 0], ["Ge", "6c", 0.25, 0.5, 0], ["P", "8e", 0.3956, 0.3956, 0.3956], ["P", "24i", 0.1035, 0.3489, 0.6119]], "relaxed_in": "r²SCAN+rVV10", "before_relaxation": {"source": "a calculated one from the Materials Project", "space_group": "P-43n", "cell": {"a": 13.224}, "sites": [["Ba", "8e", 0.145, 0.145, 0.145], ["Ba", "24i", 0.0951, 0.3551, 0.8677], ["Ge", "2a", 0, 0, 0], ["Ge", "6c", 0.25, 0.5, 0], ["P", "8e", 0.3955, 0.3955, 0.3955], ["P", "24i", 0.1036, 0.349, 0.6122]]}}, "values": {"formation_energy_eV_per_atom": -1.153, "energy_above_hull_meV_per_atom": 0, "cohesive_energy_eV_per_atom": 4.17, "band_gap_eV": 1.24, "gap_is_direct": false, "least_direct_gap_eV": 1.25, "density_g_per_cm3": 4.41, "volume_Å3_per_atom": 31.2, "magnetic_order": "none", "dimensions_of_bonding": 3, "is_polar": false, "nearest_neighbours_Å": {"Ge–P": 2.37, "Ba–Ge": 3.28, "Ba–P": 3.28}, "neighbours": {"Ba1": "1 Ge at 3.29 Å and 6 P (3 at 3.32 and 3 at 3.35 Å) [BaP₆ octahedron, angles 70 to 99°]", "Ba2": "6 P at 3.28 to 3.38 Å and 1 Ge at 3.28 Å [BaP₆ octahedron, angles 69 to 101°]", "Ge1": "4 P at 2.37 Å and 4 Ba at 3.29 Å [GeP₄ tetrahedron]", "Ge2": "4 P at 2.38 Å [GeP₄ tetrahedron, angles 107 to 114°]", "P1": "1 Ge at 2.37 Å and 6 Ba (3 at 3.30 and 3 at 3.35 Å)", "P2": "1 Ge at 2.38 Å and 6 Ba at 3.28 to 3.38 Å"}, "lowest_mixture_of_other_formulas": [{"formula": "Ba2GeP2", "space_group": "P2_1/c", "share_of_atoms": 0.556, "formation_energy_eV_per_atom": -1.07, "structure_is_from": "the Materials Project"}, {"formula": "Ba5P4", "space_group": "Cmce", "share_of_atoms": 0.25, "formation_energy_eV_per_atom": -1.291, "structure_is_from": "the Materials Project"}, {"formula": "Ba3P4", "space_group": "Fdd2", "share_of_atoms": 0.194, "formation_energy_eV_per_atom": -1.186, "structure_is_from": "the Materials Project"}], "energy_above_that_mixture_meV_per_atom": -5}, "notes_on_the_results": {"notes": ["Through its 6 P, each Ba shares a face with 1 Ge, edges with 12 Ba, and corners with 6 Ba (Ba–P–Ba 160 to 164°) and 3 Ge. Through its 4 P, each Ge shares faces with 4 Ba, and corners with 12 Ba.", "The relaxed crystal is itself among the listed phases, one from the Materials Project, and the Materials Project or the COD lists a sample in its space group.", "No moments survive from a start with parallel spins.", "The band gap is indirect, from a point near k = (0.17, 0.17, 0) to Γ. At their nearest, the two edges' k-points lie 0.11 Å⁻¹ apart. The least direct gap lies at a point near k = (0.33, 0, 0). Here k is in the reciprocal axes of the conventional cell."]}, "run_times": {"relaxation_and_ground_state": ["The learned potential PET-MAD, first guess at the structure, which DFT may not use (72 atoms): 12 s on 4 vCPUs (AMD EPYC).", "r²SCAN+rVV10 single point, 2 runs (72 atoms): 31 s (4 k-points, spin-polarised) and 42 s (3×3×3 k-mesh) on 16 vCPUs (AMD EPYC).", "r²SCAN+rVV10 relaxation (72 atoms, 4 k-points, 5 steps): 29 s on 16 vCPUs (AMD EPYC).", "r²SCAN+rVV10 single point with band energies, 2 runs (72 atoms, 4 k-points): 32 s (bands at 7 k-points) and 77 s (bands at 11 k-points) on 16 vCPUs (AMD EPYC).", "Together these used 57 vCPU-minutes."]}}